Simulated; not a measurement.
{"formula": "CeOs2", "space_group": "P6_3/mmc", "property": "phonon-limited electrical resistivity", "method": {"name": "An attempt at harmonic phonons and their coupling to the electrons by linear response in r²SCAN, without spin–orbit coupling", "program": "dft", "known_error": "In our tests, several metals that have been made had an imaginary phonon in PBEsol, and of the 48 that didn't, three had one in r²SCAN."}, "notes": ["The remaining notes are on the crystal's structure and ground state.", "r²SCAN leaves the 4f electron of trivalent Ce at the Fermi level, which can make an insulator a metal. A partly filled 4f shell has several states in r²SCAN, and a calculation can end in one that is up to 0.1 eV per atom above the lowest."], "structure": {"cell": {"a": 5.301, "c": 8.985}, "sites": [["Ce", "4f", "1/3", "2/3", 0.0704], ["Os", "2a", 0, 0, 0], ["Os", "6h", 0.8297, 0.6594, 0.25]], "relaxed_in": "r²SCAN", "starting_structure": "a calculated one from the Materials Project"}, "values": {"resistivity_300K_microohm_cm": null}, "ground_state": {"method": "r²SCAN", "program": "dft", "energy_above_hull_meV_per_atom": 0, "magnetic_order": "none"}, "notes_on_the_results": {"notes": ["No value is given. In r²SCAN it has an imaginary harmonic phonon, of 1.3i meV at Γ, which is small enough to be an error of the meshes or the functional. Over the two modes of that frequency, Ce has 50% of the atoms' mean square displacement and Os 50%. That displacement is 97% in the plane of a and b. Of the mean square motion between Ce and its nearest neighbours (Os and Ce), 23% is along the bonds and the rest across them. There were 2 runs, in which the phonons' mesh, the k-points and the Fermi surface's mesh stood for supercells of the following widths. At 16, 32 and 95 Å, a calculated phonon was imaginary, at 1.5i meV. At 16, 48 and 95 Å, a calculated phonon was imaginary, at 1.3i meV. r²SCAN treats the f electrons of Ce as ordinary band electrons, which is wrong where they are nearly localised. Spin–orbit coupling is left out, which may matter with Ce and Os."]}, "run_times": {"this_property": ["r²SCAN single point, 2 runs (12 atoms): 9 s (75 k-points) and 39 s (600 k-points) on 4 vCPUs (Intel Xeon).", "r²SCAN relaxation (12 atoms, 245 k-points, 3 steps): 8 s on 16 vCPUs (Intel Xeon).", "r²SCAN DFPT electron–phonon coupling with its ground state, Boltzmann resistivity and Eliashberg equations, completed despite an imaginary phonon, 2 runs (12 atoms, 18-point q-mesh, 3,888-point fine k- and q-mesh): 26 min (144 k-points) and 33 min (486 k-points) on 60 vCPUs (Intel Xeon).", "Together these used 59 vCPU-hours."]}}